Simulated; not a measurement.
{"formula": "LaInS3", "space_group": "Pnma", "property": "point defect", "of": {"defect": "S on In's site"}, "method": {"name": "HSE06 supercell at one k-point, with the atoms held where r²SCAN left them after a search in PBEsol, and corrected for its size", "program": "VASP 6.6.1, with our DFT code for the band gap and the permittivities, and pydefect 0.10.1 for the correction"}, "notes": ["Charges from +3 to +1 were calculated, in a supercell of 80 atoms whose images lie 11.4 Å apart. There, at one mean-value k-point, away from Γ, VASP relaxed eleven defect structures with PBEsol, and then, with r²SCAN, the best at each charge that the defect held. A relaxation stops, often at its first step in the second functional, once it is predicted to gain under 4 meV more in the first or 8 meV in the second, and that gain is counted. One that runs out of steps may have up to 50 meV left. The size correction (after Kumagai and Oba) uses a static permittivity of 24 to 25 by axis.", "Only the nearest neighbours are listed, so longer bonds may be left out.", "The remaining notes are on the crystal's structure and ground state.", "The gap in r²SCAN is typically 20 to 30% too narrow, by our tests."], "caution": "Some of these results are doubtful; see the notes after them.", "values": {"host_band_gap_eV": 1.79, "stable_charges": [1, 0], "further_charges_may_be_stable": true, "transition_levels": [{"charges": "+1/0", "above_valence_band_eV": null, "below_conduction_band_eV": null}]}, "structure": {"cell": {"a": 8.061, "b": 4.034, "c": 13.656}, "sites": [["La", "4c", 0.0942, 0.25, 0.1692], ["In", "4c", 0.3387, 0.25, 0.9414], ["S", "4c", 0.1824, 0.25, 0.783], ["S", "4c", 0.3491, 0.25, 0.5118], ["S", "4c", 0.4756, 0.25, 0.1151]], "relaxed_in": "r²SCAN", "starting_structure": "a calculated one from the Open Quantum Materials Database"}, "ground_state": {"method": "r²SCAN", "program": "our DFT code", "energy_above_hull_meV_per_atom": 20, "magnetic_order": "none"}, "notes_on_the_results": {"notes": ["VASP then ran HSE06 on two of the defect's structures and on the perfect cell, with the atoms held. Those are the states that were stable in r²SCAN or might become so, and the hybrid hasn't tested any other charge. The valence-band top is the perfect cell's highest level, moved by r²SCAN's step from its k-point to the true top, and the gap of 1.8 eV is HSE06's by our DFT code.", "As the Fermi level rises through the gap, the defect's charge goes from +1 to 0. (+1/0) isn't settled: at a charge of 0, not every starting structure settled in the search for a distortion that traps its electron. It isn't known whether the defect can turn negative.", "Counting from the valence-band top, the study from r²SCAN's energies, in the same gap, has (+2/+1) at 0.18 eV; (+1/0) not settled.", "At a charge of +1, it has 2 S at 2.10 Å, where In had 6 S at 2.50 to 2.70 Å (of which 4 S are now 3.00 to 3.44 Å away), and lies 0.5 Å off the site, and two S have formed a bond of 2.09 Å.", "Much of the conduction-band bottom lies on La, whose 4f levels r²SCAN misplaces, so the defect's levels are less sure than usual."], "on_the_method": {"known_error": "This sort of defect wasn't checked systematically, but donors' levels deeper than 0.1 eV were 0.3 eV from measured ones on average, and anion vacancies' 0.5 eV."}}, "run_times": {"this_property": ["Our DFT code, r²SCAN single point (20 atoms, 24 k-points): 8 s on 4 vCPUs (AMD EPYC 9R45).", "Our DFT code, HSE06 single point with band energies (20 atoms, 32 k-points, bands at 2 k-points): 3.7 min on 32 vCPUs (Intel Xeon).", "Our DFT code, r²SCAN single point with band energies (20 atoms, 48 k-points, bands at 4 k-points): 32 s on 4 vCPUs (Intel Xeon Platinum 8488C).", "Our DFT code, r²SCAN DFPT Γ-point phonons, permittivity and Born charges with their ground state (20 atoms, 36 k-points, further k-points of its own for the field's response): 98 s on 16 vCPUs (AMD EPYC).", "pydefect, finite-size charge corrections, 22 runs: 2 to 4 s each on 4 vCPUs, summing to 56 s.", "Its runs, timed or not, include those on the perfect crystal, and the semilocal search for the defect's structures."]}}